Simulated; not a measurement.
{"formula": "C28H24Co2N6O12", "space_group": "P-1", "property": "orbital make-up of the electronic states", "method": {"name": "r²SCAN+rVV10, with Löwdin's projections of the states", "program": "our DFT code", "known_error": "In our tests on 61 crystals, our DFT code and VASP agreed within 0.05 eV on a centre and 1 point on a share nine times in ten, but another choice of orbitals often changes a share by 10 to 60% of itself, and typically moves a centre by 0.1 eV, or by 0.3 for an early metal's d and 0.7 for a metal's p."}, "notes": ["Our DFT code projects the states on free atoms' orbitals, made orthogonal by Löwdin's method, and our own script averages over energy, so counts and shares are approximate.", "A shell's centre is the mean energy of the middle 80% of its filled states, over all its element's atoms, and its marks are the means around their 10% and 90% points. Its count includes its share of the bonds, so a formally empty shell has one too.", "Energies are from the valence-band top, and states are counted down to −12 eV. A shell may have gaps between its marks, so its centre is a mean and needn't be a level. Weight in a distant band can pull a mark far out, and the centre too.", "The shares of the highest filled and the lowest empty state are means over any states that are degenerate with them. Those within 0.3 eV can differ, since a flatter band nearby can outweigh that state.", "The rest of the states lies in shells that aren't named, such as most elements' outer s, or in no orbital, as between the atoms. Most metals' empty p shells aren't projected on, so their neighbours' counts and shares take in part of that weight.", "The remaining notes are on the crystal's structure and ground state.", "Without a U, the gap in r²SCAN+rVV10 of a compound with moments on an open d shell can be several times too narrow.", "r²SCAN+rVV10 can choose the wrong magnetic order, or give one to a crystal that really has none."], "caution": "Some of these results are doubtful; see the notes after them.", "values": {"filled_shells": {"N 2p": {"electrons_per_atom": 3.6, "centre_eV": -6.16, "lower_mark_eV": -9.9, "upper_mark_eV": -2.0}, "H 1s": {"electrons_per_atom": 0.6, "centre_eV": -6.97, "lower_mark_eV": -10.1, "upper_mark_eV": -4.1}, "Co 3d": {"electrons_per_atom": 7.3, "centre_eV": -1.7, "lower_mark_eV": -4.7, "upper_mark_eV": -0.1}, "C 2p": {"electrons_per_atom": 2.5, "centre_eV": -5.73, "lower_mark_eV": -10.1, "upper_mark_eV": -1.8}, "O 2p": {"electrons_per_atom": 4.8, "centre_eV": -4.11, "lower_mark_eV": -7.9, "upper_mark_eV": -1.5}}, "shares_within_0.3_eV_of_the_valence_band_top_percent": {"Co 3d": 89, "C 2p": 6, "O 2p": 3, "N 2p": 1, "the rest": 1}, "shares_within_0.3_eV_of_the_conduction_band_bottom_percent": {"C 2p": 45, "Co 3d": 27, "O 2p": 16, "N 2p": 7, "the rest": 4}, "shares_of_the_highest_filled_state_percent": {"Co 3d": 85, "C 2p": 8, "O 2p": 6, "the rest": 1}, "shares_of_the_lowest_empty_state_percent": {"C 2p": 60, "O 2p": 23, "N 2p": 11, "Co 3d": 2, "the rest": 4}}, "structure": {"cell": {"a": 7.69, "b": 7.828, "c": 11.696, "alpha": 101.84, "beta": 96.76, "gamma": 98.39}, "sites": [["N", "2i", 0.0171, 0.3113, 0.1454], ["N", "2i", 0.1542, 0.3189, 0.4549], ["N", "2i", 0.3066, 0.0904, 0.9577], ["H", "2i", 0.0415, 0.1477, 0.8147], ["H", "2i", 0.0622, 0.2749, 0.5035], ["H", "2i", 0.0599, 0.9673, 0.4086], ["H", "2i", 0.2146, 0.714, 0.1201], ["H", "2i", 0.224, 0.6148, 0.904], ["H", "2i", 0.2265, 0.434, 0.5078], ["H", "2i", 0.2595, 0.234, 0.1814], ["H", "2i", 0.29, 0.0241, 0.8708], ["H", "2i", 0.4829, 0.3897, 0.9208], ["H", "2i", 0.4383, 0.1517, 0.6809], ["H", "2i", 0.5254, 0.4519, 0.8081], ["H", "2i", 0.4867, 0.3879, 0.4155], ["Co", "2i", 0.0119, 0.3941, 0.3177], ["C", "2i", 0.034, 0.1944, 0.9076], ["C", "2i", 0.108, 0.7299, 0.0559], ["C", "2i", 0.1143, 0.6735, 0.9363], ["C", "2i", 0.1566, 0.2403, 0.1122], ["C", "2i", 0.169, 0.177, 0.9933], ["C", "2i", 0.1966, 0.0118, 0.3996], ["C", "2i", 0.23, 0.6959, 0.3431], ["C", "2i", 0.2638, 0.1917, 0.4211], ["C", "2i", 0.2776, 0.8109, 0.6587], ["C", "2i", 0.3042, 0.888, 0.3638], ["C", "2i", 0.4369, 0.248, 0.4046], ["C", "2i", 0.4462, 0.0648, 0.031], ["C", "2i", 0.4567, 0.8754, 0.6324], ["C", "2i", 0.4781, 0.9439, 0.3476], ["O", "2i", 0.0688, 0.6556, 0.3614], ["O", "2i", 0.1829, 0.9153, 0.7036], ["O", "2i", 0.2256, 0.6421, 0.6353], ["O", "2i", 0.3181, 0.5787, 0.3083], ["O", "2i", 0.456, 0.4712, 0.8726], ["O", "2i", 0.5122, 0.8657, 0.8641]], "relaxed_in": "r²SCAN+rVV10", "starting_structure": "a measured one from the Crystallography Open Database"}, "ground_state": {"method": "r²SCAN+rVV10", "program": "our DFT code", "energy_above_hull_meV_per_atom": 178, "magnetic_order": "antiferromagnetic", "kind_of_order_is_decided_in_this_method": false}, "notes_on_the_results": {"notes": ["What a shell has below the lowest energy that is counted, as in the 2s bands of N, O and F, is left out, so its count can be short. That limit may run through a band here, so the marks and centres of H 1s and C 2p may depend on it.", "The remaining notes are on the crystal's structure and ground state.", "Started from a learned potential's guess instead, DFT relaxes the crystal into another form, with space group P-1 and 9.15 Å³ per atom, which is 4 meV per atom lower.", "The magnetic order is undecided, since the lowest states are too close to rank with confidence."]}, "run_times": {"this_property": ["Our DFT code, r²SCAN+rVV10 single point with density of states (72 atoms, 48 k-points, 320-point k-mesh for the density of states, spin-polarised): 17 min on 16 vCPUs (AMD EPYC)."]}}